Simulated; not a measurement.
{"formula": "Ag2InAlTe4", "space_group": "I-4", "property": "surface energy and band edges", "of": {"face": "(1 0 1)", "terminations": ["Ag, with Te at 0.61 Å beneath it as cut", "Te, with Al at 0.70 Å, Te at 1.37 Å and In at 2.12 Å beneath it as cut"]}, "method": {"name": "r²SCAN+rVV10 on a slab, with HSE06 for the band edges that are marked so", "program": "dft", "known_error": "In our tests on ten faces, ionisation energies were on average 0.4 eV off in HSE06 and 0.8 in r²SCAN, and up to 1.1 and 1.7 too low (MgO), and seven faces' affinities 0.3 and 0.4 eV off on average, and up to 0.9 and 1.2; the surface energy is untested."}, "notes": ["Those differ slightly, which adds to the error of any difference between the runs, and can by itself fail a check.", "The cut breaks 6.7 Ag–Te (2.77 to 2.79 Å) and 2.2 Al–Te (2.63 Å) bonds per nm², for the two new faces together.", "The slab's two sides differ, so its energy and stress are their means, and any pair of numbers is in the order of the terminations.", "The slab is bare and stoichiometric. A learned potential (PET-OMat) chose its cut and starting positions, from which r²SCAN+rVV10 relaxed it, with its middle held. A reconstruction may have been missed.", "The remaining notes are on the crystal's structure and ground state.", "r²SCAN+rVV10 puts Cu's and Ag's filled d levels too high, so such a compound's gap is typically 0.6 to 1.1 eV too narrow, and can close.", "With spin–orbit coupling a gap in r²SCAN+rVV10 is usually too narrow, so it needn't be nearer the real one than the gap without."], "caution": "Some of these results are doubtful; see the notes after them.", "values": {"mean_surface_energy_J_per_m2": 0.44, "ionisation_energy_eV": [5.24, 5.39], "electron_affinity_eV": [4.14, 4.3], "ionisation_energy_hse06_eV": [5.49, 5.66], "electron_affinity_hse06_eV": [3.96, 4.13], "mean_tensile_surface_stress_averaged_over_directions_N_per_m": 0.2, "outer_atoms_move_out_from_slab_middle_A": [{"Ag": -1.09}, {"Te": -0.12}]}, "structure": {"cell": {"a": 6.407, "c": 12.401}, "sites": [["Ag", "2a", 0, 0, 0], ["Ag", "2c", 0, 0.5, 0.25], ["In", "2b", 0, 0, 0.5], ["Al", "2d", 0, 0.5, 0.75], ["Te", "8g", 0.2374, 0.2584, 0.8693]], "relaxed_in": "r²SCAN+rVV10", "starting_structure": "a calculated one, made by putting other elements into a structure from the Materials Project or the Crystallography Open Database and relaxing it with the learned potential PET-OMat", "slab": {"atoms": 32, "thickness_A": 22.8, "surface_cell": {"a": 6.41, "b": 7.68, "gamma": 114.7}}}, "ground_state": {"method": "r²SCAN+rVV10", "program": "dft", "energy_above_hull_meV_per_atom": 0, "magnetic_order": "none"}, "notes_on_the_results": {"notes": ["Relaxing forms new Ag–Ag bonds of 2.97 Å.", "It moves Ag atoms by up to 1.3 Å, so the values are of a face that has rearranged, and may no longer end as it was cut.", "The values leave out spin–orbit coupling, which takes the crystal's gap from 1.09 to 0.91 eV, and can move both band edges.", "Another cut of this face gives 0.41 J/m², as the mean of its two sides."]}, "run_times": {"this_property": ["The learned potential PET-OMat, first guess at the structure, which DFT may not use (8 atoms): 8 s on 4 vCPUs (AMD EPYC).", "The learned potential PET-OMat, screening and relaxations of candidate slabs, 3 runs (at most 128 atoms): from 77 s (1 face) to 7.5 min (14 faces) on 16 vCPUs (AMD EPYC), summing to 10 min.", "r²SCAN+rVV10 single point, 16 runs: from 20 s (24 atoms, 9 k-points, cell with vacuum) to 4.7 min (64 atoms, 36 k-points, cell with vacuum) on 16 vCPUs, summing to 16 min.", "r²SCAN+rVV10 single point, 7 runs: from 15 s (8 atoms, 4×4×4 k-mesh) to 47 s (16 atoms, 36 k-points) on 4 vCPUs (AMD EPYC), summing to 3.2 min.", "r²SCAN+rVV10 relaxation in a fixed cell, 6 runs (9 k-points, cell with vacuum): from 34 s to 77 s (both of those: 24 atoms, 5 steps) on 16 vCPUs, summing to 5.2 min.", "r²SCAN+rVV10 single point with band energies, 3 runs (bands at 20 k-points, cell with vacuum): from 56 s (32 atoms, 12 k-points) to 95 s (40 atoms, 9 k-points) on 16 vCPUs (AMD EPYC), summing to 3.5 min.", "r²SCAN+rVV10 single point with band energies, 2 runs (8 atoms, bands at 1 k-point): 10 s (32 k-points) and 14 s (75 k-points) on 4 vCPUs (AMD EPYC).", "HSE06 single point with band energies (8 atoms, 75 k-points, bands at 3 k-points): 21 s on 16 vCPUs (AMD EPYC 9R05).", "HSE06 single point, 3 runs (24 atoms, 4 k-points, cell with vacuum): 5.7 to 8.9 min each on 16 vCPUs (AMD EPYC), summing to 23 min.", "HSE06 single point (48 atoms, 4 k-points, cell with vacuum): 34 min on 32 vCPUs (AMD EPYC).", "r²SCAN+rVV10 relaxation in a fixed cell, 2 runs (cell with vacuum): 9.6 min (48 atoms, 4 k-points, 11 steps) and 31 min (64 atoms, 9 k-points, 7 steps) on 16 vCPUs (AMD EPYC).", "r²SCAN+rVV10 single point, 3 runs (cell with vacuum): from 66 s (48 atoms, 4 k-points) to 13 min (64 atoms, 16 k-points) on 16 vCPUs (AMD EPYC), summing to 19 min.", "r²SCAN+rVV10 single point with band energies (64 atoms, 16 k-points, bands at 14 k-points, cell with vacuum): 17 min on 16 vCPUs (AMD EPYC).", "Together these used 54 vCPU-hours.", "These runs were for 5 cuts of its faces together."]}}